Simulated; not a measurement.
{"formula": "Y2Pt9Sb", "space_group": "P4/mmm", "property": "orbital make-up of the electronic states", "method": {"name": "r²SCAN, with Löwdin's projections of the states", "program": "our DFT code", "known_error": "In our tests on 61 crystals, our DFT code and VASP agreed within 0.05 eV on a centre and 1 point on a share nine times in ten, but another choice of orbitals often changes a share by 10 to 60% of itself, and typically moves a centre by 0.1 eV, or by 0.3 for an early metal's d and 0.7 for a metal's p."}, "notes": ["Our DFT code projects the states on free atoms' orbitals, made orthogonal by Löwdin's method, and our own script averages over energy, so counts and shares are approximate.", "A shell's centre is the mean energy of the middle 80% of its filled states, over all its element's atoms, and its marks are the means around their 10% and 90% points. Its count includes its share of the bonds, so a formally empty shell has one too.", "Energies are from the Fermi level, and states are counted down to −12 eV, or −17 for Y 4d, Sb 5s and Sb 5p. A shell may have gaps between its marks, so its centre is a mean and needn't be a level. Weight in a distant band can pull a mark far out, and the centre too.", "Densities of states are of both spins, and are converged to about 5%, except beside narrow peaks and in dips. Those at the Fermi level are averaged over about 0.1 eV, so beside a steep edge they take in its tail.", "The rest of the states lies in shells that aren't named, such as most elements' outer s, or in no orbital, as between the atoms. Most metals' empty p shells aren't projected on, so their neighbours' counts and shares take in part of that weight.", "The d shell of Y is wide enough to take in part of the neighbours' states, so its weight in the filled states and at the Fermi level can be too high.", "These states are calculated without spin–orbit coupling, which would split Pt 5d and Sb 5p."], "structure": {"cell": {"a": 4.083, "c": 12.221}, "sites": [["Y", "2g", 0, 0, 0.3343], ["Pt", "1c", 0.5, 0.5, 0], ["Pt", "2e", 0, 0.5, 0.5], ["Pt", "2h", 0.5, 0.5, 0.3291], ["Pt", "4i", 0, 0.5, 0.1616], ["Sb", "1a", 0, 0, 0]], "relaxed_in": "r²SCAN", "starting_structure": "a calculated one from the Alexandria database"}, "values": {"filled_shells": {"Y 4d": {"electrons_per_atom": 2.2, "centre_eV": -3.51, "lower_mark_eV": -5.7, "upper_mark_eV": -1.0}, "Pt 5d": {"electrons_per_atom": 9.0, "centre_eV": -3.22, "lower_mark_eV": -5.4, "upper_mark_eV": -1.1}, "Sb 5s": {"electrons_per_atom": 1.7, "centre_eV": -10.34, "lower_mark_eV": -12.4, "upper_mark_eV": -1.9}, "Sb 5p": {"electrons_per_atom": 3.0, "centre_eV": -5.9, "lower_mark_eV": -7.9, "upper_mark_eV": -1.8}}, "states_at_the_fermi_level_per_eV_per_atom": 0.45, "mean_states_per_eV_per_atom_in_ranges_from_the_fermi_level": {"−1.5 to 0 eV": 0.72, "−0.3 to 0 eV": 0.59, "0 to 0.3 eV": 0.34, "0 to 1.5 eV": 0.35}, "shares_at_the_fermi_level_percent": {"Pt 5d": 80, "Y 4d": 4, "Sb 5p": 4, "the rest": 11}, "states_at_the_fermi_level_per_eV_per_atom_of_its_element": {"Y 4d": 0.12, "Pt 5d": 0.48, "Sb 5s": 0.016, "Sb 5p": 0.22}}, "ground_state": {"method": "r²SCAN", "program": "our DFT code", "energy_above_hull_meV_per_atom": 47, "magnetic_order": "none"}, "notes_on_the_results": {"notes": ["Within 1.5 eV of the Fermi level the density of states, per eV and atom and averaged over about 0.1 eV, is highest (1.03) at the lower end of that range. Within 1.5 eV of the Fermi level it is lowest (0.20) at +0.40 eV."]}, "run_times": {"this_property": ["Our DFT code, r²SCAN single point with density of states (12 atoms, 243 k-points, 1,536-point k-mesh for the density of states): 41 s on 16 vCPUs (Intel Xeon)."]}}